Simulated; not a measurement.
{"formula": "NbPtGa", "space_group": "F-43m", "property": "dielectric response", "method": {"name": "r²SCAN perturbation theory, at 0 K", "program": "dft"}, "notes": ["In our tests on crystals that have gaps under 1.5 eV and no Pb or Bi, the electronic permittivity was up to 40% off.", "The indices and the reflectance, at normal incidence, hold well below the gap and above the vibrations, and the polarisability is by Clausius and Mossotti's relation.", "The listed frequencies are harmonic, at Γ and transverse, with each degenerate set given once. Stability away from Γ wasn't calculated.", "The static permittivity is for a cell that keeps its shape, so it leaves out any part from a piezoelectric strain.", "The values leave out spin–orbit coupling.", "The remaining notes are on the crystal's structure and ground state.", "In an intermetallic compound, boride, carbide or silicide of a transition metal, the gap in r²SCAN can be too wide as well as too narrow.", "With spin–orbit coupling a gap in r²SCAN is usually too narrow, so it needn't be nearer the real one than the gap without."], "caution": "Some of these results are doubtful; see the notes after them.", "values": {"static_permittivity": 29.2, "electronic_permittivity": 22.9, "ionic_permittivity": 6.31, "refractive_index": 4.79, "principal_refractive_indices": [4.787, 4.787, 4.787], "birefringence": 0.0, "reflectance_below_the_gap": 0.428, "electronic_polarisability_Å3_per_formula_unit": 11.5, "static_permittivity_tensor": [[29.2, 0, 0], [0, 29.2, 0], [0, 0, 29.2]], "electronic_permittivity_tensor": [[22.9, 0, 0], [0, 22.9, 0], [0, 0, 22.9]], "born_charges_e": [{"site": "Nb", "mean": 4.12}, {"site": "Pt", "mean": -4.92}, {"site": "Ga", "mean": 0.8}], "infrared_active_frequencies_cm-1": [189, 213], "permittivity_that_each_adds": [0.13, 6.17], "other_optical_frequencies_cm-1": [], "highest_polar_longitudinal_frequency_cm-1": 240}, "structure": {"cell": {"a": 6.027}, "sites": [["Nb", "4a", 0, 0, 0], ["Pt", "4c", 0.25, 0.25, 0.25], ["Ga", "4b", 0.5, 0.5, 0.5]], "relaxed_in": "r²SCAN", "starting_structure": "a calculated one from the Alexandria database"}, "ground_state": {"method": "r²SCAN", "program": "dft", "energy_above_hull_meV_per_atom": 0, "magnetic_order": "none"}, "notes_on_the_results": {"notes": ["The k-mesh may be coarse for the vibrations. It wasn't refined further, since a small error in their forces would change the static permittivity by under 4%.", "The least direct gap is only 0.74 eV in r²SCAN, whose gaps are usually too narrow, so the electronic permittivity and the figures that grow with it may be too large. In our tests r²SCAN's ε∞ was 7% above measurement in GaAs, but 29% in Cu₂O, whose band edge has d states.", "Of the 6.31 that the ions add to the mean permittivity, 6.17 comes from the vibration at 213 cm⁻¹ (kinetic energy 65% Nb and 35% Pt). The lowest vibration that adds 0.1 or more is at 189 cm⁻¹ (80% Ga and 11% Pt), and adds 0.13. The polar vibrations' mean frequency, weighted by what each adds and taken over inverse squares, is 212 cm⁻¹.", "The lowest optical vibration's kinetic energy is 80% Ga and 11% Pt, and the highest one's 65% Nb and 35% Pt."], "on_the_method": {"known_error": "In our tests against measurements, in r²SCAN, electronic permittivities over 5, in transition metals' compounds, were typically 16% too high (12 crystals), and static ones from 20 to 40 were 16% off (20, mostly measured at room temperature)."}}, "run_times": {"this_property": ["r²SCAN DFPT Γ-point phonons, permittivity and Born charges with their ground state (3 atoms, 9×9×9 k-mesh, 11×11×11 k-mesh for the density and further k-points of its own for the field's response): 37 s on 4 vCPUs (AMD EPYC)."]}}